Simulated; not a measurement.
{"formula": "Bi5Ga2O12", "space_group": "C2/m", "property": "band gap", "method": {"name": "HSE06, without phonons or spin–orbit coupling", "program": "dft", "known_error": "In our tests HSE06 and r²SCAN disagreed on which magnets are half-metals, as on Co₂MnSi and Co₂FeSi, and we have no test of one spin's gap against measurement."}, "notes": ["HSE06 exaggerates a metal's splitting of the spins, and can make a half-metal of one that really has no such gap, or no moments.", "The calculation keeps the crystal's symmetry, so it could miss a gap that needs orbitals or charges to order, or atoms to pair.", "The remaining notes are on the crystal's structure and ground state.", "Without a U, r²SCAN can turn an insulating oxide or halide with moments into a metal.", "r²SCAN can give a metal moments that are too large, or that the real one lacks, and can choose the wrong order."], "caution": "The crystal's structure or ground state is in some doubt; see the notes after the results.", "values": {"band_gap_eV": 0.0, "gap_of_one_spin_eV": 1.93, "sizes_of_the_largest_moments_within_atomic_spheres_μB": {"O": 0.11}}, "structure": {"cell": {"a": 12.502, "b": 6.081, "c": 7.065, "beta": 107.21}, "sites": [["Bi", "2a", 0, 0, 0], ["Bi", "4i", 0.3152, 0, 0.6605], ["Bi", "4i", 0.3177, 0, 0.1504], ["Ga", "4h", 0, 0.2355, 0.5], ["O", "4i", -0.0005, 0, 0.3105], ["O", "4i", 0.5002, 0, 0.6862], ["O", "8j", 0.1309, 0.235, 0.0679], ["O", "8j", 0.1636, 0.2719, 0.5862]], "relaxed_in": "r²SCAN", "starting_structure": "a calculated one from the Alexandria database"}, "ground_state": {"method": "r²SCAN", "program": "dft", "energy_above_hull_meV_per_atom": 61, "band_gap_eV": 0.0, "band_gap_with_spin_orbit_eV": 0.0, "magnetic_order": "ferromagnetic", "kind_of_order_is_decided_in_this_method": false}, "notes_on_the_results": {"notes": ["It is a half-metal in HSE06: the majority spin has a gap of 1.93 eV, with the Fermi level about 0.2 eV above the gap's lower edge.", "In r²SCAN it isn't a half-metal.", "The remaining notes are on the crystal's structure and ground state.", "The magnetic order is undecided, since the lowest states are too close to rank with confidence.", "By the formula's charges, its Bi has a partly filled s shell, so in the real crystal those ions may split into two valences, and have no moments. In our tests the lowest forms of BaBiO₃, SrBiO₃ and BiO₂ had two Bi sites and no moments."]}, "run_times": {"this_property": ["HSE06 single point with band energies (19 atoms, 60 k-points, bands at 15 k-points, spin-polarised): 12 min on 16 vCPUs (AMD EPYC)."]}}